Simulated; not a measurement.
{"formula": "BaHf(PO4)2", "space_group": "P-3m1", "property": "point defect", "of": {"defect": "interstitial H"}, "method": {"name": "r²SCAN supercell at one k-point, searched from several starting structures in PBEsol, corrected for its size, and set against HSE06's band edges", "program": "VASP 6.6.1, with our DFT code for the band edges and the permittivity, and pydefect 0.10.1 for the correction"}, "notes": ["Charges from +1 to −1 were calculated, in a supercell of 96 atoms whose images lie 10.5 Å apart. There, at one mean-value k-point, away from Γ, VASP relaxed eleven defect structures with PBEsol, and then, with r²SCAN, the best at each charge that the defect held. A relaxation stops, often at its first step in the second functional, once it is predicted to gain under 4 meV more in the first or 8 meV in the second, and that gain is counted. One that runs out of steps may have up to 50 meV left. The size correction (after Kumagai and Oba) uses a static permittivity of 8.9 to 13.9 by axis.", "The band edges are HSE06's, by our DFT code, 6.3 eV apart. Aligned by the mean electrostatic potential, HSE06's valence-band top lies 0.80 eV below r²SCAN's, and its conduction-band bottom 0.38 eV above r²SCAN's, whose gap is 5.08 eV with the supercell's settings. These values leave out spin–orbit coupling, which narrows the ground state's gap by 0.02 eV. Unless it is said below, a deep level stays put while those edges move, so its depth changes by that edge's shift.", "Only its likeliest places were calculated, so a lower one may have been missed. Only the nearest neighbours are listed, so longer bonds may be left out.", "The remaining notes are on the crystal's structure and ground state.", "The gap in r²SCAN is typically 20 to 30% too narrow, by our tests."], "caution": "Some of these results are doubtful; see the notes after them.", "structure": {"cell": {"a": 5.263, "c": 7.517}, "sites": [["Ba", "1a", 0, 0, 0], ["Hf", "1b", 0, 0, 0.5], ["P", "2d", "1/3", "2/3", 0.256], ["O", "2d", "1/3", "2/3", 0.0559], ["O", "6i", 0.1752, 0.8248, 0.3292]], "relaxed_in": "r²SCAN", "starting_structure": "a calculated one from the Materials Cloud three-dimensional crystals database, as copied in the data set Massive Atomic Diversity"}, "values": {"stable_charges": null, "transition_levels": null, "formation_energy_with_fermi_level_at_valence_band_top_eV": null, "formation_energy_with_fermi_level_in_mid_gap_eV": null}, "ground_state": {"method": "r²SCAN", "program": "our DFT code", "energy_above_hull_meV_per_atom": 8, "magnetic_order": "none"}, "notes_on_the_results": {"notes": ["The defect's levels aren't settled, since the perfect crystal itself gains by the distortion that the defect sets off.", "What follows is what came out all the same, and none of it is settled. Started from the distortion around one of the defect's states, the perfect supercell falls by 0.17 eV in PBEsol, and each state's energy may hold a gain of that kind. As the Fermi level rises through the gap, the defect's charge goes from +1 to −1. (+1/−1) lies 4.71 eV above the valence-band top and 1.55 eV below the conduction-band bottom. It takes more than one electron at once (negative U), and there the charge 0 lies 0.75 eV higher with its electron self-trapped (and its self-interaction taken out).", "At a charge of +1, it has 2 O at 1.12 to 1.32 Å. At a charge of −1, it has 1 Hf at 1.83 Å.", "Formation energy, not settled: 0.45 eV with the Fermi level in mid-gap (−2.68 eV at the valence-band top and 0.47 eV at the conduction-band bottom), under the conditions of growth that favour the defect most, with a chemical potential, counted from the element at 0 K, of −0.71 eV for H, in equilibrium with H₂ gas at 1000 K and 1 bar. Steam and other gaseous compounds are counted only as solids at 0 K, so in a crystal that hydrogen reduces easily the true energy is higher. Where the energy is below zero, the defect would form until it had moved the Fermi level. From H₂ gas at 1000 K and 1 bar, whatever else that would form, H⁺ costs −2.68 eV with the Fermi level at the valence-band top.", "These further numbers aren't settled. The distortion that traps the electron costs 1.23 eV, so that its light would peak at 4.23 eV.", "The remaining notes are on the crystal's structure and ground state.", "The crystal lies 8 meV per atom above another structure of this formula, one from the Materials Project in space group C2/m."], "on_the_method": {"known_error": "This sort of defect wasn't checked systematically, but donors' levels deeper than 0.1 eV were 0.4 eV from measured ones on average, and anion vacancies' 0.6 eV; formation energies were 0.5 eV off for Schottky and Frenkel pairs, nearly all in halides, and a like calculation of neutral oxygen vacancies was 0.8 eV off."}}, "run_times": {"this_property": ["Our DFT code, r²SCAN single point (12 atoms, 75 k-points): 4 s on 4 vCPUs (AMD EPYC).", "Our DFT code, HSE06 single point with band energies (12 atoms, 36 k-points, bands at 1 k-point): 23 s on 16 vCPUs (AMD EPYC).", "Our DFT code, r²SCAN single point with band energies (12 atoms, 144 k-points, bands at 4 k-points): 5 s on 4 vCPUs (AMD EPYC).", "Our DFT code, r²SCAN DFPT Γ-point phonons, permittivity and Born charges with their ground state (12 atoms, 75 k-points, further k-points of its own for the field's response): 17 s on 16 vCPUs (AMD EPYC).", "pydefect, finite-size charge corrections, 19 runs: 2 to 4 s each on 4 vCPUs, summing to 52 s.", "Its runs, timed or not, include those on the perfect crystal, and any on an element, but not those behind its hull of competing phases."]}}